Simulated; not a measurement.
{"formula": "HoCu4Ag", "space_group": "F-43m", "property": "electric field gradients and quadrupole couplings", "method": {"name": "r²SCAN", "program": "our DFT code", "known_error": "In our tests on 74 crystals, 83 quadrupole couplings of various elements lay typically 10% from the measured ones, and within 25% four times in five, though small ones can be far off."}, "notes": ["The gradients are for atoms at rest. Vzz is the tensor's principal value of largest size. A coupling is the size of eQVzz/h, for the isotope's tabulated quadrupole moment Q (Stone, IAEA, INDC(NDS)-0833, 2021).", "In our tests on five metals of lanthanides with 4f in the core, each relaxed in both codes, our DFT code's and VASP's gradients at atoms other than the lanthanide and Pt differed by up to a quarter, and small ones and their asymmetries by more.", "Any hyperfine field from the 4f moments of Ho is left out.", "The remaining notes are on the crystal's structure and ground state.", "Ho is calculated as trivalent, with its 4f electrons held in the core, so their moment and levels are left out. Its PAW file is pslibrary's, regenerated with an added f projector that was set by agreement with VASP."], "values": {"sites": {"Ho": {"Vzz_1e21_V_per_m2": 0.0}, "Cu": {"Vzz_1e21_V_per_m2": -3.96, "asymmetry": 0.0, "Vzz_axis": "along ⟨111⟩", "isotope": "63Cu", "quadrupole_coupling_size_MHz": 21.1, "highest_NQR_line_MHz": 10.5}, "Ag": {"Vzz_1e21_V_per_m2": 0.0}}}, "structure": {"cell": {"a": 7.054}, "sites": [["Ho", "4a", 0, 0, 0], ["Cu", "16e", 0.624, 0.624, 0.624], ["Ag", "4c", 0.25, 0.25, 0.25]], "relaxed_in": "r²SCAN", "starting_structure": "a calculated one from the Materials Project"}, "ground_state": {"method": "r²SCAN", "program": "our DFT code", "energy_above_hull_meV_per_atom": 0, "magnetic_order_without_4f_moments": "none"}, "repeats": [{"of": "a calculation of field gradients", "report": ["Electric field gradients at Cu, by VASP in r²SCAN, for the crystal at rest. Vzz is the tensor's principal value of largest size, in 10²¹ V/m², and η its asymmetry. C_Q is the size of eQVzz/h, for ⁶³Cu, which has spin 3/2 and Q = −220 mb. Every atom is held where it was in our DFT code's calculation of the field gradients.", "Cu: Vzz = −3.97 along ⟨111⟩ and η = 0, so ⁶³Cu has C_Q = 21.1 MHz and its NQR line at 10.6 MHz.", "Among this site's atoms, Vzz lies along 4 different directions.", "Vzz at other sites: Ho 0 by symmetry, Ag 0 by symmetry.", "In our tests in r²SCAN, gradients of over 10²¹ V/m² differed between the two codes by 2.5% in the median, and by 14% or more at one site in ten.", "The f projector that our DFT code uses for Ho was set by agreement with VASP, so the two codes aren't wholly independent here.", "The number of sites follows from the structure, which the repeat holds, so it isn't checked."]}], "notes_on_the_results": {"notes": ["Among the atoms of Cu, Vzz lies along 4 different directions.", "By Löwdin's projections, Cu's d orbitals hold 9.75 electrons, and dxy + dx²−y² − (dxz + dyz)/2 − dz² is 0.00, with z along the axis of Vzz. These counts move charge from anions to cations, so they compare only between sites with like neighbours, and to about 0.03 electron. A positive imbalance makes Vzz more positive, but uneven p orbitals, which aren't counted, often outweigh it."]}, "run_times": {"this_property": ["Our DFT code, r²SCAN single point with electric field gradients, 2 runs (6 atoms): 15 s (13×13×13 k-mesh) and 25 s (17×17×17 k-mesh) on 4 vCPUs (AMD EPYC).", "Our DFT code, r²SCAN single point (6 atoms, 1,024 k-points): 15 s on 4 vCPUs (AMD EPYC).", "Together these used 3.7 vCPU-minutes."]}}